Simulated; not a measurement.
{"formula": "CaIrAl2", "space_group": "Cmcm", "property": "Bader charges", "method": {"name": "r²SCAN, with Bader's analysis of the density", "program": "our DFT code", "known_error": "In our tests on over 100 crystals, our DFT code's and VASP's mean charges of an element differed by 0.01 e in the median, and by about 0.3 e at most, in perchlorates, where our DFT code's match a calculation with all the electrons."}, "notes": ["A Bader charge is not an oxidation state: in a salt it's usually smaller, and in an alloy it also counts how the atoms share the space.", "Our own script averages the atoms' charges, and gives any maximum of the density on a bond between two like atoms of a non-metal or metalloid to those atoms.", "Electrons between the atoms, as in an electride, count as an atom's unless the density has a maximum there.", "The values leave out spin–orbit coupling."], "caution": "The crystal's structure or ground state is in some doubt; see the notes after the results.", "values": {"mean_charges_e": {"Ca": 1.39, "Ir": -4.24, "Al": 1.42}, "mean_basin_volumes_Å3": {"Ca": 14.4, "Ir": 40.9, "Al": 12.6}}, "structure": {"cell": {"a": 4.18, "b": 10.705, "c": 7.202}, "sites": [["Ca", "4c", 0, 0.0554, 0.25], ["Ir", "4c", 0, 0.7837, 0.25], ["Al", "8f", 0, 0.3253, 0.06]], "relaxed_in": "r²SCAN", "starting_structure": "a calculated one from the Alexandria database"}, "ground_state": {"method": "r²SCAN", "program": "our DFT code", "energy_above_hull_meV_per_atom": 22, "magnetic_order": "none"}, "notes_on_the_results": {"notes": ["The remaining notes are on the crystal's structure and ground state.", "The crystal lies 22 meV per atom above another structure of this formula, one built by analogy with a form of CaIrGa₂, in space group Pnma."]}, "run_times": {"this_property": ["Our DFT code, r²SCAN single point with Bader charges (8 atoms, 540 k-points): 26 s on 4 vCPUs (AMD EPYC)."]}}